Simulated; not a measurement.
{"formula": "Rb4Cu3HgF12", "space_group": "Im-3m", "property": "relaxed structure and formation energy", "method": {"name": "r²SCAN+U (U = 3 eV on Cu)", "program": "dft", "known_error": "On oxides, oxysalts and halides of mono- and divalent Cu in our tests, each left out of the fit of its elements' energies, it missed measured formation enthalpies by 0.02 eV per atom on average. Its competing phases and elements may have used any of our builds. Put on one zero, their energies agreed within 0.13 meV per atom in nine of ten, but about one magnetic run in fifty ended in another state."}, "notes": ["A learned potential took the relaxation's first steps, and DFT finished it. No distortion of lower symmetry was looked for, except any that an order of spins or orbitals brings, so the crystal may be unstable against one.", "The values with spin–orbit coupling rest on a further run, with no atom moved and the spins started along c. All the others leave it out.", "The hull is built from a list of measured and predicted phases of these elements, in the same method. Most of those were relaxed by a learned potential and then loosely by DFT, which in a few left the potential's cell as it was.", "The energies of the metals with a U, and of O₂, F₂ and Cl₂, each have a shift that is fitted to measured formation enthalpies.", "A label such as F1 counts that element's sites, in the structure's order.", "The formation energy is relative to bcc Rb, Cu's fitted energy, solid Hg and F₂'s fitted energy.", "Our list of phases has no other structure of this formula, so none was compared.", "In our tests on five chlorides and bromides, the gap in r²SCAN with a U was up to 1.5 eV too narrow. We have tested no fluoride, whose gap may be several eV too narrow.", "r²SCAN+U can choose the wrong magnetic order, or give one to a crystal that really has none."], "caution": "Some of these results are doubtful; see the notes after them.", "values": {"formation_energy_eV_per_atom": -2.323, "energy_above_hull_meV_per_atom": 28, "band_gap_eV": 1.19, "density_g_per_cm3": 5.4, "volume_Å3_per_atom": 14.76, "magnetic_order": "ferrimagnetic", "kind_of_order_is_decided_in_this_method": false, "net_moment_μB_per_formula_unit": 1.0, "formation_energy_with_spin_orbit_eV_per_atom": -2.32, "band_gap_with_spin_orbit_eV": 1.19, "dimensions_of_bonding": 3, "is_polar": false, "nearest_neighbours_Å": {"Cu–F": 1.92, "Hg–F": 2.28, "Rb–F": 2.97}, "neighbours": {"Rb": "12 F at 2.97 Å [RbF₁₂ cuboctahedron]", "Cu": "6 F (2 at 1.92 and 4 at 2.10 Å) [CuF₆ octahedron]", "Hg": "6 F at 2.28 Å [HgF₆ octahedron]", "F1": "2 Cu at 2.10 Å (180° apart) and 4 Rb at 2.97 Å", "F2": "1 Cu at 1.92 Å, 1 Hg at 2.28 Å (Cu–F–Hg 180°) and 4 Rb at 2.97 Å"}, "shortest_distances_of_other_pairs_Å": {"Rb–Cu": 3.63, "Rb–Hg": 3.63}, "lowest_mixture_of_other_formulas": [{"formula": "RbCuF3", "space_group": "I4/mcm", "share_of_atoms": 0.75, "formation_energy_eV_per_atom": -2.406, "structure_is_from": "the Materials Project"}, {"formula": "RbHgF3", "space_group": "Pnma", "share_of_atoms": 0.25, "formation_energy_eV_per_atom": -2.187, "structure_is_by_analogy": true}], "energy_above_that_mixture_meV_per_atom": 28}, "structure": {"cell": {"a": 8.39}, "sites": [["Rb", "8c", 0.25, 0.25, 0.25], ["Cu", "6b", 0, 0.5, 0.5], ["Hg", "2a", 0, 0, 0], ["F", "12d", 0.25, 0, 0.5], ["F", "12e", 0.2712, 0, 0]], "relaxed_in": "r²SCAN+U (U = 3 eV on Cu)", "before_relaxation": {"source": "a calculated one from the Alexandria database", "space_group": "Im-3m", "cell": {"a": 8.525}, "sites": [["Rb", "8c", 0.25, 0.25, 0.25], ["Cu", "6b", 0, 0.5, 0.5], ["Hg", "2a", 0, 0, 0], ["F", "12d", 0.25, 0, 0.5], ["F", "12e", 0.2706, 0, 0]]}}, "notes_on_the_results": {"notes": ["Through its 6 F, Cu shares corners with 4 Cu (Cu–F–Cu 180°) and 2 Hg. Through its 6 F, Hg shares corners with 6 Cu. That count leaves out Rb.", "The RbHgF₃ in the mixture lies 11 meV per atom below a measured form, which is in space group Pm-3m (COD 1527534).", "The magnetic order is undecided, since the lowest states are too close to rank with confidence.", "Occupations of the d shells' natural orbitals, out of 1 for each spin, with U = 3 eV on Cu: Cu, majority 1.00 × 3, 0.99 × 2 and minority 1.00 × 3, 0.99, 0.19.", "The electrons with a U may settle in several states, and this is the lowest that a search found in this cell.", "Whether the band gap is direct is left open, since the calculated cell is nearly 4 copies of a smaller one, whose bands it folds together."]}, "run_times": {"relaxation_and_ground_state": ["The learned potential PET-MAD, first guess at the structure, which DFT may not use (20 atoms): 13 s on 4 vCPUs (Intel Xeon).", "r²SCAN+U single point, 9 runs: from 11 s (20 atoms, 3×3×3 k-mesh, spin-polarised, light settings) to 47 s (20 atoms, 5×5×5 k-mesh, spin-polarised) on 4 vCPUs (Intel Xeon), summing to 4.4 min.", "r²SCAN+U single point, 4 runs (spin-polarised): from 6 s (20 atoms, 6×6×6 k-mesh) to 47 s (40 atoms, 108 k-points) on 16 vCPUs, summing to 1.9 min.", "r²SCAN+U search for the lowest filling of the orbitals, 2 runs (20 atoms, 2×2×2 k-mesh, spin-polarised, light settings): 26 to 56 s each on 4 vCPUs (Intel Xeon).", "r²SCAN+U relaxation (20 atoms, 4×4×4 k-mesh, spin-polarised, 4 steps): 10 s on 16 vCPUs (Intel Xeon).", "r²SCAN+U single point with band energies, 3 runs (20 atoms, 6×6×6 k-mesh, spin-polarised): from 12 s (bands at 36 k-points) to 25 s (bands at 12 k-points) on 16 vCPUs, summing to 51 s.", "r²SCAN+U single point with band energies (20 atoms, 3×3×3 k-mesh, bands at 14 k-points, spin-polarised): 25 s on 4 vCPUs (Intel Xeon).", "r²SCAN+U+SOC single point with band energies (20 atoms, 3×3×3 k-mesh, bands at 14 k-points): 44 s on 16 vCPUs (Intel Xeon).", "Together these used 84 vCPU-minutes."]}}